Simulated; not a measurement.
{"formula": "HfZnGa", "space_group": "C2/m", "property": "orbital make-up of the electronic states", "method": {"name": "r²SCAN, with Löwdin's projections of the states", "program": "our DFT code", "known_error": "In our tests on 61 crystals, our DFT code and VASP agreed within 0.05 eV on a centre and 1 point on a share nine times in ten, but another choice of orbitals often changes a share by 10 to 60% of itself, and typically moves a centre by 0.1 eV, or by 0.3 for an early metal's d and 0.7 for a metal's p."}, "notes": ["Our DFT code projects the states on free atoms' orbitals, made orthogonal by Löwdin's method, and our own script averages over energy, so counts and shares are approximate.", "A shell's centre is the mean energy of the middle 80% of its filled states, over all its element's atoms, and its marks are the means around their 10% and 90% points. Its count includes its share of the bonds, so a formally empty shell has one too.", "In our tests against measurement (in arXiv:1505.05245 and arXiv:2007.11150), r²SCAN put the d states of Zn and Cd 1.6 to 3.2 eV too high.", "Energies are from the Fermi level, and states are counted down to −17 eV. A shell may have gaps between its marks, so its centre is a mean and needn't be a level. Weight in a distant band can pull a mark far out, and the centre too.", "Densities of states are of both spins, and are converged to about 5%, except beside narrow peaks and in dips. Those at the Fermi level are averaged over about 0.1 eV, so beside a steep edge they take in its tail.", "The rest of the states lies in shells that aren't named, such as most elements' outer s, or in no orbital, as between the atoms. Most metals' empty p shells aren't projected on, so their neighbours' counts and shares take in part of that weight.", "These states are calculated without spin–orbit coupling, which would split Hf 5d."], "values": {"filled_shells": {"Hf 5d": {"electrons_per_atom": 3.3, "centre_eV": -2.21, "lower_mark_eV": -6.6, "upper_mark_eV": -0.4}, "Zn 3d": {"electrons_per_atom": 9.9, "centre_eV": -7.74, "lower_mark_eV": -8.2, "upper_mark_eV": -7.3}, "Ga 4s": {"electrons_per_atom": 1.1, "centre_eV": -7.36, "lower_mark_eV": -9.9, "upper_mark_eV": -3.1}, "Ga 4p": {"electrons_per_atom": 2.8, "centre_eV": -3.37, "lower_mark_eV": -7.6, "upper_mark_eV": -1.1}}, "states_at_the_fermi_level_per_eV_per_atom": 0.32, "mean_states_per_eV_per_atom_in_ranges_from_the_fermi_level": {"−1.5 to 0 eV": 0.51, "−0.3 to 0 eV": 0.37, "0 to 0.3 eV": 0.3, "0 to 1.5 eV": 0.33}, "shares_at_the_fermi_level_percent": {"Hf 5d": 72, "Ga 4p": 15, "Zn 3d": 2, "Ga 4s": 2, "the rest": 10}, "states_at_the_fermi_level_per_eV_per_atom_of_its_element": {"Hf 5d": 0.68, "Zn 3d": 0.016, "Ga 4s": 0.015, "Ga 4p": 0.14}}, "structure": {"cell": {"a": 9.801, "b": 4.117, "c": 6.453, "beta": 130.15}, "sites": [["Hf", "4i", 0.0435, 0, 0.2964], ["Zn", "4i", 0.3404, 0, 0.887], ["Ga", "4i", 0.3348, 0, 0.3015]], "relaxed_in": "r²SCAN", "starting_structure": "a calculated one from the Alexandria database"}, "ground_state": {"method": "r²SCAN", "program": "our DFT code", "energy_above_hull_meV_per_atom": 17, "magnetic_order": "none"}, "notes_on_the_results": {"notes": ["Within 1.5 eV of the Fermi level the density of states, per eV and atom and averaged over about 0.1 eV, is highest (0.73) at −0.80 eV. It stays above half of that from −2.98 to −0.12 eV, which reaches beyond those 1.5 eV. Within 1.5 eV of the Fermi level it is lowest (0.26) at +1.35 eV."]}, "run_times": {"this_property": ["Our DFT code, r²SCAN single point with density of states (6 atoms, 10×10×10 k-mesh, 18×18×18 k-mesh for the density of states): 28 s on 16 vCPUs (AMD EPYC)."]}}